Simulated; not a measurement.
{"formula": "ErICl2", "space_group": "C2/m", "property": "band gap", "method": {"name": "HSE06, without phonons or spin–orbit coupling, but for the values that name the coupling", "program": "our DFT code"}, "notes": ["HSE06's band edges were sought on its k-mesh, at points where the ground state's bands lie at or near their edges, and where its own levels pointed to a narrower gap. So a place that symmetry doesn't fix is usually taken from those bands, and is only rough.", "Real 4f levels can lie within the gap, and absorb light below it.", "Coordinates of k are in the reciprocal axes of the conventional cell.", "The remaining notes are on the crystal's structure and ground state.", "Er is calculated as trivalent, with its 4f electrons held in the core, so their moment and levels are left out. Its PAW file is pslibrary's, regenerated with an added f projector that was set by agreement with VASP.", "The ground state's values with spin–orbit coupling are our DFT code's without it, plus the changes that VASP finds in r²SCAN, since our DFT code can't add it with our PAW files that hold 4f electrons in the core."], "caution": "The crystal's structure or ground state is in some doubt; see the notes after the results.", "structure": {"cell": {"a": 6.65, "b": 12.701, "c": 6.438, "beta": 101.2}, "sites": [["Er", "4g", 0, 0.169, 0], ["I", "4i", 0.2222, 0, 0.277], ["Cl", "8j", 0.222, 0.3114, 0.2324]], "relaxed_in": "r²SCAN+rVV10", "starting_structure": "a calculated one, made by putting other elements into a structure from the Materials Project or the Crystallography Open Database and relaxing it with the learned potential PET-OMat"}, "values": {"band_gap_eV": 4.51, "gap_type": "indirect", "valence_top_at": "Γ", "conduction_bottom_at": "zone-boundary point k = (0, 1, 0)", "least_direct_gap_eV": 4.71, "least_direct_gap_at": "near k = (0.15, 1, −0.18)", "band_gap_with_spin_orbit_eV": 4.3, "least_direct_gap_with_spin_orbit_eV": 4.51}, "ground_state": {"method": "r²SCAN+rVV10", "program": "our DFT code", "energy_above_hull_meV_per_atom": 11, "band_gap_eV": 3.85, "band_gap_with_spin_orbit_eV": 3.64, "magnetic_order_without_4f_moments": "none"}, "notes_on_the_results": {"notes": ["The gap with spin–orbit coupling is HSE06's, less the 0.21 eV that the coupling takes from the gap in VASP's r²SCAN on this structure. That is only an estimate, and may be too wide, since VASP's band edges weren't searched for. The least direct gap with it is estimated in the same way. The coupling can't be added in our DFT code, since our PAW files with 4f electrons in the core are only scalar-relativistic.", "The remaining notes are on the crystal's structure and ground state.", "The ground state's band edges weren't searched for again with spin–orbit coupling, so its gap with that may be too wide."], "on_the_method": {"known_error": "In our tests on ten ionic halides to which it gave 4 to 6 eV, HSE06 was 1.1 to 2.6 eV narrower than the measured band gap."}}, "run_times": {"this_property": ["Our DFT code, HSE06 single point with band energies (8 atoms, 3×3×3 k-mesh, bands at 7 k-points): 2.1 min on 16 vCPUs (Intel Xeon)."]}}